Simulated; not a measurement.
{"formula": "C10H8O2", "space_group": "P2_1", "property": "band gap", "method": {"name": "HSE06, without phonons or spin–orbit coupling, but for the values that name the coupling", "program": "dft", "known_error": ""}, "notes": ["Coordinates of k are in the reciprocal axes of the conventional cell."], "structure": {"cell": {"a": 3.886, "b": 15.958, "c": 5.838, "beta": 95.28}, "sites": [["C", "2a", 0.0086, 0, 0.3774], ["C", "2a", 0.0285, 0.1478, 0.497], ["C", "2a", 0.0734, 0.4173, 0.5845], ["C", "2a", 0.0723, 0.5616, 0.4661], ["C", "2a", 0.2348, 0.3951, 0.3886], ["C", "2a", 0.2398, 0.5402, 0.2697], ["C", "2a", 0.2518, 0.6863, 0.167], ["C", "2a", 0.3164, 0.4555, 0.2327], ["C", "2a", 0.3295, 0.6062, 0.1205], ["C", "2a", 0.3396, 0.761, 0.0346], ["H", "2a", 0.0067, 0.3691, 0.7027], ["H", "2a", 0.1385, 0.0185, 0.2289], ["H", "2a", 0.1056, 0.7937, 0.9653], ["H", "2a", 0.4931, 0.8045, 0.1472], ["H", "2a", 0.2961, 0.3297, 0.362], ["H", "2a", 0.5153, 0.2422, 1.1074], ["H", "2a", 0.4469, 0.4386, 0.0828], ["H", "2a", 0.4652, 0.5936, 0.9702], ["O", "2a", 0.0774, 0.7068, 0.3522], ["O", "2a", 0.2003, 0.1726, 0.3474]], "relaxed_in": "r²SCAN+rVV10", "starting_structure": "a measured one from the Crystallography Open Database"}, "values": {"band_gap_eV": 3.7, "gap_type": "indirect", "valence_top_at": "zone-boundary point k = (0.5, 0, 0)", "conduction_bottom_at": "zone-boundary point k = (0, 0, 0.5)", "least_direct_gap_eV": 3.86, "least_direct_gap_at": "zone-boundary point k = (0.5, 0, 0)", "band_gap_with_spin_orbit_eV": 3.7}, "ground_state": {"method": "r²SCAN+rVV10", "program": "dft", "energy_above_hull_meV_per_atom": 183, "band_gap_eV": 3.0, "magnetic_order": "none"}, "notes_on_the_results": {"notes": ["Spin–orbit coupling doesn't change the gap in r²SCAN on this structure, and so is taken not to change HSE06's.", "The remaining notes are on the crystal's structure and ground state.", "Its volume ends 7% smaller than in the measured structure from which it began. The calculation leaves out thermal and zero-point expansion."]}, "run_times": {"this_property": ["HSE06 single point with band energies (40 atoms, 24 k-points, bands at 5 k-points): 30 s on 16 vCPUs (AMD EPYC).", "r²SCAN single point (40 atoms, 24 k-points): 22 s on 4 vCPUs (Intel Xeon).", "r²SCAN single point (40 atoms, 120 k-points): 20 s on 16 vCPUs (Intel Xeon).", "r²SCAN single point with band energies, 3 runs (40 atoms, 24 k-points): from 6 s (bands at 10 k-points) to 23 s (bands at 79 k-points) on 16 vCPUs, summing to 40 s.", "r²SCAN+SOC single point with band energies (40 atoms, 24 k-points, with a search for the band edges over many further k-points): 2.0 min on 16 vCPUs (Intel Xeon).", "Together these used 58 vCPU-minutes.", "Of these, the runs added for a study of the band edges with spin–orbit coupling (methods run: r²SCAN, r²SCAN+SOC) used 50 vCPU-minutes.", "A calculation may also rest on runs that weren't added for it."]}}